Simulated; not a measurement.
{"formula": "SrPt2Al", "space_group": "Pnma", "property": "plasma frequency and Fermi velocity", "method": {"name": "r²SCAN", "program": "The DFT code and BoltzTraP2 26.3.1", "known_error": "In our tests on 28 metals, its plasma frequencies missed the measured ones by 13% in the median and were mostly too high, most of all in the magnets Fe and FeSn, at 1.7 and 2.6 times the measured."}, "notes": ["BoltzTraP2 interpolated the bands from 750 irreducible k-points. The sums over the Fermi surface are at 300 K, without spin–orbit coupling. The plasma frequency is Drude's, unscreened. All electrons are taken to have one mean free path λ, which isn't calculated. Correlations that make electrons heavier are left out."], "structure": {"cell": {"a": 7.505, "b": 4.288, "c": 10.552}, "sites": [["Sr", "4c", 0.1398, 0.25, 0.1296], ["Pt", "4c", 0.1607, 0.25, 0.8058], ["Pt", "4c", 0.193, 0.25, 0.4276], ["Al", "4c", 0.4847, 0.25, 0.8929]], "relaxed_in": "r²SCAN", "starting_structure": "a calculated one from the Alexandria database"}, "values": {"plasma_frequency_eV": 3.46, "rms_fermi_velocity_1e5_m_per_s": 5.66, "resistivity_times_mean_free_path_1e-16_ohm_m2": 24.3, "lowest_plasma_frequency_eV": 2.97, "highest_plasma_frequency_eV": 4.11, "resistivity_times_mean_free_path_along_best_axis_1e-16_ohm_m2": 18.0, "resistivity_times_mean_free_path_along_worst_axis_1e-16_ohm_m2": 30.9}, "ground_state": {"method": "r²SCAN", "program": "dft", "energy_above_hull_meV_per_atom": 41, "magnetic_order": "none"}, "notes_on_the_results": {"notes": ["The plasma frequency is 4.11 eV along b, 3.18 along c and 2.97 along a, with a root mean square of 3.46. On their own k-mesh, these sums have 0.30 states per eV and atom at the Fermi level.", "The resistivity times λ is 18.0 × 10⁻¹⁶ Ω m² along b, 28.2 along c and 30.9 along a, with a harmonic mean of 24.3.", "The remaining notes are on the crystal's structure and ground state.", "Another structure of this formula, one built by analogy with a form of SrPdPt₂, in space group R-3m, lies 35 meV per atom below the crystal."]}, "run_times": {"this_property": ["r²SCAN single point with band energies, 7 runs (16 atoms, 144 k-points): from 10 s (bands at 54 k-points) to 49 s (bands at 750 k-points) on 16 vCPUs, summing to 3.3 min.", "BoltzTraP2, band interpolation and Boltzmann transport, 4 runs (16 atoms, 5 bands): from 4 s (54 irreducible k-points) to 6 s (750 irreducible k-points) on 4 vCPUs (AMD EPYC), summing to 18 s.", "Together these used 55 vCPU-minutes."]}}